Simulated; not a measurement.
{"formula": "RaPtCm2O5", "space_group": "P4/mbm", "property": "refractive index and optical absorption", "method": {"name": "r²SCAN by independent particles, moved to HSE06's gap, without excitons, local fields, phonons or spin–orbit coupling", "program": "dft", "known_error": "We have no test on magnets, and in our tests on 54 other crystals with direct gaps over 1.2 eV, it missed the refractive index measured below the gap by 3% on average."}, "notes": ["Spin–orbit coupling, which is left out, narrows the band gap by an estimated 0.28 eV, and may move the onsets by as much.", "The onsets share the error of HSE06's gap. We have no test on such magnets, and in our tests on four magnetic dioxides of actinides HSE06 missed the measured gap by 0.3 eV on average.", "The remaining notes are on the crystal's structure and ground state.", "Nearly all the compounds of Cm and Ra from which the hull is built are copies of like elements' compounds, so a missing competing phase is likelier than usual.", "The gap in r²SCAN is typically 20 to 30% too narrow, by our tests.", "With spin–orbit coupling a gap in r²SCAN is usually too narrow, so it needn't be nearer the real one than the gap without.", "r²SCAN can choose the wrong magnetic order, or give one to a crystal that really has none."], "caution": "The crystal's structure or ground state is in some doubt; see the notes after the results.", "values": {"refractive_index_at_long_wavelengths": 2.29, "electronic_permittivity": 5.26, "refractive_index_at_589_nm": 2.37, "refractive_index_at_589_nm_by_polarisation": {"across c": 2.35, "along c": 2.4}, "birefringence_at_long_wavelengths": 0.042, "birefringence_at_589_nm": 0.053, "abbe_number": 25, "onset_of_direct_absorption_at_1_per_μm_eV": 4.06, "onset_above_band_gap_eV": 0.05, "onset_of_direct_absorption_at_10_per_μm_eV": 4.14, "direct_absorption_at_589_nm_per_μm": 0, "efficiency_of_an_ideal_solar_cell_0.5_μm_thick_by_direct_absorption_percent": 0.0}, "structure": {"cell": {"a": 6.763, "c": 5.973}, "sites": [["Ra", "2a", 0, 0, 0], ["Pt", "2d", 0, 0.5, 0], ["Cm", "4h", 0.1745, 0.6745, 0.5], ["O", "2b", 0, 0, 0.5], ["O", "8k", 0.3614, 0.8614, 0.2558]], "relaxed_in": "r²SCAN", "starting_structure": "a guess, made by putting other elements into another crystal's structure, with its cell estimated from like compounds, by learned potentials and a fit to DFT's volumes"}, "ground_state": {"method": "r²SCAN", "program": "dft", "energy_above_hull_meV_per_atom": 0, "magnetic_order": "antiferromagnetic"}, "notes_on_the_results": {"notes": ["Every transition is moved up by 1.14 eV, which makes the least direct gap 4.06 eV, as in HSE06. The band gap in HSE06 is 4.01 eV, and without phonons nothing is absorbed between the two.", "The transition across r²SCAN's least direct gap is weak: its Kane energy 2|p|²/m is 0.06 eV, as a mean over polarisations (0.09 across c and 0.00 along c). Several states lie at each end, and the Kane energy is summed over those at one end. The first transition at that point whose mean Kane energy is 1 eV or more lies 0.86 eV higher. But absorption is strong just above that gap, so the transition across the least direct gap doesn't describe the edge.", "The polarisations' onsets lie close together: their spread, from where one reaches 1 per μm to where all do, is 0.01 eV.", "Up to 11 eV, the mean ε₂, smoothed by 0.1 eV, has peaks of 5.2 at 5.2 eV, 6.2 at 7.2 eV, 6.9 at 7.9 eV and 5.2 at 10.5 eV.", "In a magnet one shift for all transitions is crude, and those within an ion's own shell, which colour many such crystals, are missing. If p, d or f levels of Pt and Cm form a band edge, spin–orbit coupling mixes them, which can brighten a weak or forbidden transition, though not one that parity forbids. r²SCAN misplaces the f levels of Cm, so the transitions from or to them are unreliable.", "The remaining notes are on the crystal's structure and ground state.", "The ground state's band edges weren't searched for again with spin–orbit coupling, so its gap with that may be too wide."]}, "run_times": {"this_property": ["HSE06 single point with band energies (36 atoms, 8 k-points, bands at 2 k-points, spin-polarised): 5.8 min on 32 vCPUs (Intel Xeon).", "r²SCAN single point with independent-particle optics, 2 runs (36 atoms, 64 k-points, spin-polarised): 63 s (1 k-point for the optics, 194 empty bands) and 32 min (250 empty bands, k·p interpolation between the k-points) on 16 vCPUs (Intel Xeon).", "Together these used 12 vCPU-hours."]}}